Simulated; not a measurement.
{"series": "Wet etching by HF, with 3 further water molecules: MF₂(H₂O)–NHM(OH)₂(H₂O)", "what_changes": "the element M", "about": "These values are gathered from the members' own records, and the series may have further members that aren't given here. A pair of members is compared in the methods that have both. The methods disagree on it if two put it in opposite orders, each by more than any stated margin, and it's otherwise too close to tell if one is within that margin. Signs are counted likewise. A percentage is null where the mean size is within the margin. Agreement between methods doesn't show that they're right.", "quantities": [{"quantity": "the free-energy barrier at 25 °C, in kJ/mol, as the largest rise from the separate reactants, their complex or an intermediate", "methods_and_checks": ["Each cluster is a free molecule, whose name gives the bond that breaks after a dash, or as atoms 1 and 2 of its SMILES, and one step's rate isn't a film's etch rate. The functionals' values are def2-TZVPD single points by PySCF 2.15.1, in SMD water unless another continuum is named, on B3LYP-D4's structures, which a learned potential proposed, and with B3LYP-D4's vibrations. Any CCSD(T) is Psi4 1.11's DLPNO, with MP2's correction to the basis limit and ωB97M-V's solvation. The separate reactants are the cluster alone, and the etchant with its waters, each at 1 mol/L but for water, which is pure. Every method's barrier is along the path whose top is the lowest found by ωB97M-V, though it may start from a minimum beside that path, and every method's highest free energy is on that same path, which needn't be the lowest by the other methods. These calculations missed their check against measurements. ωB97M-V's barriers are 13 kJ/mol (17%) off on average for molecules in water, and order 49 of 53 clearly different pairs rightly, but its differences are about as far off as the measured ones are large. Against films' etch rates it's 27 kJ/mol (30%) off for Si, Ge and their compounds, and 44 (54%) too low for metals' oxides. It orders only 24 of 35 clear pairs of films rightly, and wrongly makes nitride faster than silica in dilute HF, and Ge slower than Si in H₂O₂.", "A metal starts with at most four neighbours here, fewer than it has in many solids, and so may react far more easily than its film. Its levels include its uptake of water, which is taken to be fast, so they aren't like for like with a nonmetal's. It can take up only the case's own few waters, which it shares with any second metal, so it may still have too few."], "members": [{"member": "AlF₂(H₂O)–NHAl(OH)₂(H₂O)", "note": "Binding first. The cluster's form has NH₂(Al)(Al) and OH(Al) in place of the named form's NH(Al)(Al) and OH₂(Al), since none was found that is clearly lower by ωB97M-V.", "ωB97M-V": 46.9, "PBE0-D3(BJ)": 39.2, "r²SCAN-D4": 46.6, "LC-ωPBE-D3(BJ)": 49.2, "ωB97M-V in C-PCM": 39.4}, {"member": "InF₂(H₂O)–NHIn(OH)₂(H₂O)", "note": "Binding first. The cluster's form has NH₂(In)(In) and OH(In) in place of the named form's NH(In)(In) and OH₂(In), since none was found that is clearly lower by ωB97M-V.", "ωB97M-V": 76.9, "PBE0-D3(BJ)": 70.6, "r²SCAN-D4": 70.3, "LC-ωPBE-D3(BJ)": 78.1, "ωB97M-V in C-PCM": 80.0}, {"member": "ScF₂(H₂O)–NHSc(OH)₂(H₂O)", "note": "Binding first. The cluster's form has NH₂(Sc)(Sc) and OH(Sc) in place of the named form's NH(Sc)(Sc) and OH₂(Sc), since none was found that is clearly lower by ωB97M-V.", "ωB97M-V": 54.5, "PBE0-D3(BJ)": 44.0, "r²SCAN-D4": 41.9, "LC-ωPBE-D3(BJ)": 49.9, "ωB97M-V in C-PCM": 57.8}], "agreement": {"margin": 4.0, "all methods": {"on_each_member's_sign": {"agree": 3, "disagree": 0}, "on_each_pair's_order": {"agree": 2, "disagree": 1}}, "PBE0-D3(BJ) against ωB97M-V": {"on_each_member's_sign": {"agree": 3, "disagree": 0}, "on_each_pair's_order": {"agree": 3, "disagree": 0}, "mean_difference": -8.17, "mean_absolute_difference_as_percent_of_the_mean_size": 13.7, "mean_absolute_difference_in_changes_between_members_as_percent_of_their_mean_size": 14.0}, "r²SCAN-D4 against ωB97M-V": {"on_each_member's_sign": {"agree": 3, "disagree": 0}, "on_each_pair's_order": {"agree": 2, "disagree": 1}, "mean_difference": -6.5, "mean_absolute_difference_as_percent_of_the_mean_size": 10.9, "mean_absolute_difference_in_changes_between_members_as_percent_of_their_mean_size": 41.0}, "LC-ωPBE-D3(BJ) against ωB97M-V": {"on_each_member's_sign": {"agree": 3, "disagree": 0}, "on_each_pair's_order": {"agree": 2, "disagree": 0, "too_close_to_tell": 1}, "mean_difference": -0.367, "mean_absolute_difference_as_percent_of_the_mean_size": 4.5, "mean_absolute_difference_in_changes_between_members_as_percent_of_their_mean_size": 23.0}, "ωB97M-V in C-PCM against ωB97M-V": {"on_each_member's_sign": {"agree": 3, "disagree": 0}, "on_each_pair's_order": {"agree": 3, "disagree": 0}, "mean_difference": -0.367, "mean_absolute_difference_as_percent_of_the_mean_size": 7.8, "mean_absolute_difference_in_changes_between_members_as_percent_of_their_mean_size": 36.0}}}, {"quantity": "the path's highest free energy above the separate reactants at 25 °C, in kJ/mol", "methods_and_checks": ["Each cluster is a free molecule, whose name gives the bond that breaks after a dash, or as atoms 1 and 2 of its SMILES, and one step's rate isn't a film's etch rate. The functionals' values are def2-TZVPD single points by PySCF 2.15.1, in SMD water unless another continuum is named, on B3LYP-D4's structures, which a learned potential proposed, and with B3LYP-D4's vibrations. Any CCSD(T) is Psi4 1.11's DLPNO, with MP2's correction to the basis limit and ωB97M-V's solvation. The separate reactants are the cluster alone, and the etchant with its waters, each at 1 mol/L but for water, which is pure. Every method's barrier is along the path whose top is the lowest found by ωB97M-V, though it may start from a minimum beside that path, and every method's highest free energy is on that same path, which needn't be the lowest by the other methods. These calculations missed their check against measurements. ωB97M-V's barriers are 13 kJ/mol (17%) off on average for molecules in water, and order 49 of 53 clearly different pairs rightly, but its differences are about as far off as the measured ones are large. Against films' etch rates it's 27 kJ/mol (30%) off for Si, Ge and their compounds, and 44 (54%) too low for metals' oxides. It orders only 24 of 35 clear pairs of films rightly, and wrongly makes nitride faster than silica in dilute HF, and Ge slower than Si in H₂O₂.", "A metal starts with at most four neighbours here, fewer than it has in many solids, and so may react far more easily than its film. Its levels include its uptake of water, which is taken to be fast, so they aren't like for like with a nonmetal's. It can take up only the case's own few waters, which it shares with any second metal, so it may still have too few."], "members": [{"member": "AlF₂(H₂O)–NHAl(OH)₂(H₂O)", "ωB97M-V": 0.5, "PBE0-D3(BJ)": 12.9, "r²SCAN-D4": -2.6, "LC-ωPBE-D3(BJ)": 10.8, "ωB97M-V in C-PCM": 0.2}, {"member": "InF₂(H₂O)–NHIn(OH)₂(H₂O)", "ωB97M-V": -9.3, "PBE0-D3(BJ)": 3.9, "r²SCAN-D4": -23.3, "LC-ωPBE-D3(BJ)": 3.1, "ωB97M-V in C-PCM": -27.7}, {"member": "ScF₂(H₂O)–NHSc(OH)₂(H₂O)", "ωB97M-V": -81.2, "PBE0-D3(BJ)": -55.1, "r²SCAN-D4": -76.6, "LC-ωPBE-D3(BJ)": -70.1, "ωB97M-V in C-PCM": -100.3}], "agreement": {"margin": 4.0, "all methods": {"on_each_member's_sign": {"agree": 1, "disagree": 0, "too_close_to_tell": 2}, "on_each_pair's_order": {"agree": 3, "disagree": 0}}, "PBE0-D3(BJ) against ωB97M-V": {"on_each_member's_sign": {"agree": 1, "disagree": 0, "too_close_to_tell": 2}, "on_each_pair's_order": {"agree": 3, "disagree": 0}, "mean_difference": 17.2, "mean_absolute_difference_as_percent_of_the_mean_size": 56.8, "mean_absolute_difference_in_changes_between_members_as_percent_of_their_mean_size": 16.8}, "r²SCAN-D4 against ωB97M-V": {"on_each_member's_sign": {"agree": 2, "disagree": 0, "too_close_to_tell": 1}, "on_each_pair's_order": {"agree": 3, "disagree": 0}, "mean_difference": -4.17, "mean_absolute_difference_as_percent_of_the_mean_size": 23.8, "mean_absolute_difference_in_changes_between_members_as_percent_of_their_mean_size": 22.8}, "LC-ωPBE-D3(BJ) against ωB97M-V": {"on_each_member's_sign": {"agree": 1, "disagree": 0, "too_close_to_tell": 2}, "on_each_pair's_order": {"agree": 3, "disagree": 0}, "mean_difference": 11.3, "mean_absolute_difference_as_percent_of_the_mean_size": 37.1, "mean_absolute_difference_in_changes_between_members_as_percent_of_their_mean_size": 2.6}, "ωB97M-V in C-PCM against ωB97M-V": {"on_each_member's_sign": {"agree": 2, "disagree": 0, "too_close_to_tell": 1}, "on_each_pair's_order": {"agree": 3, "disagree": 0}, "mean_difference": -12.6, "mean_absolute_difference_as_percent_of_the_mean_size": 41.5, "mean_absolute_difference_in_changes_between_members_as_percent_of_their_mean_size": 23.0}}}, {"quantity": "the free energy of the whole reaction with the neutral reagent, between separate molecules with no explicit water at 25 °C, in kJ/mol", "methods_and_checks": ["Each cluster is a free molecule, whose name gives the bond that breaks after a dash, or as atoms 1 and 2 of its SMILES, and one step's rate isn't a film's etch rate. The functionals' values are def2-TZVPD single points by PySCF 2.15.1, in SMD water unless another continuum is named, on B3LYP-D4's structures, which a learned potential proposed, and with B3LYP-D4's vibrations. Any CCSD(T) is Psi4 1.11's DLPNO, with MP2's correction to the basis limit and ωB97M-V's solvation. The separate reactants are the cluster alone, and the etchant with its waters, each at 1 mol/L but for water, which is pure.", "Against eight measured equilibria, ωB97M-V's net reactions are 28 kJ/mol (109%) too favourable for the four in which HF replaces a borate's OH, and 6 (47%) off on average for the rest.", "Against the NBS tables (Wagman et al., J. Phys. Chem. Ref. Data 11, Suppl. 2, 1982), ωB97M-V in SMD hydrates a lone HF 14 kJ/mol (43%) too weakly, and a water 4 kJ/mol (16%) too strongly, which by itself makes the side with HF too high."], "members": [{"member": "AlF₂(H₂O)–NHAl(OH)₂(H₂O)", "note": "The form of [OH][Al]([OH])(<-[OH2])[NH][Al](<-[OH2])([F])[F] that is used has NH₂(Al)(Al) and OH(Al) in place of the named form's NH(Al)(Al) and OH₂(Al), since none was found that is clearly lower by ωB97M-V. The form of [NH2][Al]([OH])([OH])<-[OH2] that is used has NH₃(Al) and OH(Al) in place of the named form's NH₂(Al) and OH₂(Al), since none was found that is clearly lower by ωB97M-V.", "ωB97M-V": -82.9, "PBE0-D3(BJ)": -74.7, "r²SCAN-D4": -81.9, "LC-ωPBE-D3(BJ)": -78.2, "CCSD(T)": -88.2, "ωB97M-V in C-PCM": -73.0}, {"member": "GaF₂(H₂O)–NHGa(OH)₂(H₂O)", "note": "The form of [OH][Ga]([OH])(<-[OH2])[NH][Ga](<-[OH2])([F])[F] that is used has NH₂(Ga)(Ga) and OH(Ga) in place of the named form's NH(Ga)(Ga) and OH₂(Ga), since none was found that is clearly lower by ωB97M-V. The form of [NH2][Ga]([OH])([OH])<-[OH2] that is used has NH₃(Ga) and OH(Ga) in place of the named form's NH₂(Ga) and OH₂(Ga), since none was found that is clearly lower by ωB97M-V.", "ωB97M-V": -34.6, "PBE0-D3(BJ)": -27.6, "r²SCAN-D4": -34.3, "LC-ωPBE-D3(BJ)": -32.1, "CCSD(T)": -33.9, "ωB97M-V in C-PCM": -24.8}, {"member": "InF₂(H₂O)–NHIn(OH)₂(H₂O)", "note": "The form of [OH][In]([OH])(<-[OH2])[NH][In](<-[OH2])([F])[F] that is used has NH₂(In)(In) and OH(In) in place of the named form's NH(In)(In) and OH₂(In), since none was found that is clearly lower by ωB97M-V. The form of [NH2][In]([OH])([OH])<-[OH2] that is used has NH₃(In) and OH(In) in place of the named form's NH₂(In) and OH₂(In), since none was found that is clearly lower by ωB97M-V.", "ωB97M-V": -22.2, "PBE0-D3(BJ)": -13.8, "r²SCAN-D4": -21.6, "LC-ωPBE-D3(BJ)": -21.9, "CCSD(T)": -20.2, "ωB97M-V in C-PCM": -13.7}, {"member": "ScF₂(H₂O)–NHSc(OH)₂(H₂O)", "note": "The form of [OH][Sc]([OH])(<-[OH2])[NH][Sc](<-[OH2])([F])[F] that is used has NH₂(Sc)(Sc) and OH(Sc) in place of the named form's NH(Sc)(Sc) and OH₂(Sc), since none was found that is clearly lower by ωB97M-V. The form of [NH2][Sc]([OH])([OH])<-[OH2] that is used has NH₃(Sc) and OH(Sc) in place of the named form's NH₂(Sc) and OH₂(Sc), since none was found that is clearly lower by ωB97M-V.", "ωB97M-V": -113.5, "PBE0-D3(BJ)": -105.8, "r²SCAN-D4": -113.3, "LC-ωPBE-D3(BJ)": -114.2, "CCSD(T)": -110.4, "ωB97M-V in C-PCM": -104.9}], "agreement": {"margin": 4.0, "all methods": {"on_each_member's_sign": {"agree": 4, "disagree": 0}, "on_each_pair's_order": {"agree": 6, "disagree": 0}}, "PBE0-D3(BJ) against ωB97M-V": {"on_each_member's_sign": {"agree": 4, "disagree": 0}, "on_each_pair's_order": {"agree": 6, "disagree": 0}, "mean_difference": 7.83, "mean_absolute_difference_as_percent_of_the_mean_size": 12.4, "mean_absolute_difference_in_changes_between_members_as_percent_of_their_mean_size": 1.5}, "r²SCAN-D4 against ωB97M-V": {"on_each_member's_sign": {"agree": 4, "disagree": 0}, "on_each_pair's_order": {"agree": 6, "disagree": 0}, "mean_difference": 0.525, "mean_absolute_difference_as_percent_of_the_mean_size": 0.8, "mean_absolute_difference_in_changes_between_members_as_percent_of_their_mean_size": 0.8}, "LC-ωPBE-D3(BJ) against ωB97M-V": {"on_each_member's_sign": {"agree": 4, "disagree": 0}, "on_each_pair's_order": {"agree": 6, "disagree": 0}, "mean_difference": 1.7, "mean_absolute_difference_as_percent_of_the_mean_size": 3.2, "mean_absolute_difference_in_changes_between_members_as_percent_of_their_mean_size": 5.7}, "CCSD(T) against ωB97M-V": {"on_each_member's_sign": {"agree": 4, "disagree": 0}, "on_each_pair's_order": {"agree": 6, "disagree": 0}, "mean_difference": 0.125, "mean_absolute_difference_as_percent_of_the_mean_size": 4.4, "mean_absolute_difference_in_changes_between_members_as_percent_of_their_mean_size": 8.2}, "ωB97M-V in C-PCM against ωB97M-V": {"on_each_member's_sign": {"agree": 4, "disagree": 0}, "on_each_pair's_order": {"agree": 6, "disagree": 0}, "mean_difference": 9.2, "mean_absolute_difference_as_percent_of_the_mean_size": 14.5, "mean_absolute_difference_in_changes_between_members_as_percent_of_their_mean_size": 1.7}}}]}